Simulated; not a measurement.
{"formula": "MoTe2", "space_group": "R3m", "property": "band gap", "method": {"name": "HSE06, without phonons or spin–orbit coupling, but for the values that name the coupling", "program": "dft", "known_error": "In our tests on 150 semiconductors to which it gave 1 to 4 eV, HSE06 missed the measured gap by 0.3 eV on average, and was up to about 1 eV too narrow in ionic ones."}, "notes": ["HSE06's band edges were sought on its k-mesh, at points where the ground state's bands lie at or near their edges, and where its own levels pointed to a narrower gap. So a place that symmetry doesn't fix is usually taken from those bands, and is only rough.", "The change that spin–orbit coupling makes to the gap is from HSE06 made self-consistent with it.", "In our tests on 16 gaps under 4 eV, HSE06 with the coupling was 0.2 eV narrower than measured on average, and it can be 1 eV narrower in an ionic crystal.", "Coordinates of k are in the reciprocal axes of the conventional cell."], "values": {"band_gap_eV": 1.24, "gap_type": "indirect", "valence_top_at": "zone-boundary point k = (0, 0, 1.5)", "conduction_bottom_at": "near k = (0.2, 0.2, 0)", "least_direct_gap_eV": 1.48, "least_direct_gap_at": "near k = (0.34, 0.33, 0.5)", "band_gap_with_spin_orbit_eV": 1.19, "least_direct_gap_with_spin_orbit_eV": 1.26}, "measured": ["Measured on MoTe2 (2H, P63/mmc): band gap 1.0 eV.", "Measured on MoTe2 (2H, P63/mmc): band gap 0.86 eV (300 K, near-infrared transmission in diamond anvil cell).", "Measured on MoTe2 (P63/mmc): band gap 1.0 eV (single crystal, resistivity versus temperature).", "Measured on MoTe2 (P63/mmc): smallest direct gap 1.06 eV (spectroscopic ellipsometry).", "Measured on Te2Mo (P63/mmc): smallest direct gap 1.03 eV (room-temperature photoluminescence).", "Measured on MoTe2 (P63/mmc): smallest direct gap 1.06 eV (roughly, as the A exciton's energy, at an unstated temperature, by spectroscopic ellipsometry, on exfoliated multilayer flakes)."], "structure": {"cell": {"a": 3.546, "c": 21.337}, "sites": [["Mo", "3a", 0, 0, 0], ["Te", "3a", 0, 0, 0.2494], ["Te", "3a", 0, 0, 0.4174]], "relaxed_in": "r²SCAN+rVV10", "starting_structure": "a calculated one from the Alexandria database"}, "ground_state": {"method": "r²SCAN+rVV10", "program": "dft", "energy_above_hull_meV_per_atom": 0, "band_gap_eV": 0.91, "band_gap_with_spin_orbit_eV": 0.89, "magnetic_order": "none"}, "run_times": {"this_property": ["HSE06 single point with band energies, 2 runs (3 atoms): 14 s (49 k-points, bands at 3 k-points) and 43 s (256 k-points, bands at 4 k-points) on 16 vCPUs (AMD EPYC).", "HSE06 single point (3 atoms, 256 k-points): 16 s on 16 vCPUs (AMD EPYC).", "HSE06+SOC single point with band energies (3 atoms, 49 k-points, bands at 3 k-points): 36 s on 16 vCPUs (AMD EPYC).", "Together these used 29 vCPU-minutes."]}}